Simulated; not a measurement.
{"formula": "SnSe", "space_group": "Cmcm", "property": "one free layer's structure and bands, and the energy to peel it off the crystal", "method": {"name": "r²SCAN+rVV10, with HSE06 for the gap that is marked so", "program": "dft", "known_error": "In our tests its exfoliation energies lay within the wide scatter of measurements for three crystals and 35% under the one measurement for a fourth, the gaps of 11 monolayers were on average a fifth narrower than tunnelling spectra give on a substrate (which itself narrows them), and the ionisation energies of three dichalcogenides were within 0.15 eV of the usual values on a substrate, so that with the narrow gaps their affinities came out 0.4 to 0.6 eV too large, while wide-gap BN's ionisation energy was 1.5 eV too small. Those tests were all without HSE06."}, "notes": ["The layer's other figures leave out spin–orbit coupling.", "The layer was relaxed with about 14 Å of vacuum between its images, keeping its symmetry, and wasn't tested for distortions or unstable vibrations. Its cell is converged to about 0.3% by its stress, with any steps made between relaxations in fixed cells.", "The space group and the ground state are the bulk crystal's, as are the sizes of the errors in the later notes, though their warnings about the method hold for the layer too.", "The remaining notes are on the crystal's structure and ground state.", "A real form can lie above another if it is made at high pressure or temperature. DFT can also misrank two forms, as r²SCAN puts rutile above anatase, and hcp Co above bcc."], "caution": "Some of these results are doubtful; see the notes after them.", "values": {"exfoliation_energy_meV_per_Å2": 31.2, "exfoliation_energy_meV_per_atom": 140, "layer_band_gap_eV": 1.21, "layer_gap_is_direct": true, "layer_valence_top_at": "a point 0.8 of the way from Γ to X", "layer_conduction_bottom_at": "a point 0.8 of the way from Γ to X", "layer_band_gap_hse06_eV": 1.43, "layer_band_gap_with_spin_orbit_eV": 1.16, "layer_ionisation_energy_eV": 4.48, "layer_electron_affinity_eV": 3.26, "layer_magnetic_order": "none", "layer_thickness_between_outermost_nuclei_Å": 2.85, "layer_strain_when_freed_percent": {"least": 0.3, "greatest": 0.9}, "layer_spacing_in_the_crystal_Å": 5.89, "shortest_contact_between_layers_Å": 3.63}, "structure": {"free_layer": {"layer_group_in_its_standard_setting": "p4/nmm", "cell": {"a": 4.261, "b": 4.261, "gamma": 90.0}, "columns": ["element", "x", "y", "height_Å"], "atoms": [["Sn", 0.0, 0.0, -1.427], ["Sn", 0.5, 0.5, 1.427], ["Se", 0.5, 0.5, -1.248], ["Se", 0.0, 0.0, 1.248]], "relaxed_in": "r²SCAN+rVV10"}, "bulk_crystal": {"cell": {"a": 4.249, "b": 11.787, "c": 4.224}, "sites": [["Sn", "4c", 0, 0.1252, 0.25], ["Se", "4c", 0, 0.3547, 0.25]], "relaxed_in": "r²SCAN+rVV10", "starting_structure": "a calculated one from the Materials Project"}}, "ground_state": {"method": "r²SCAN+rVV10", "program": "dft", "energy_above_hull_meV_per_atom": 20, "magnetic_order": "none"}, "notes_on_the_results": {"notes": ["Where the edges lie is less sure than the gap, since other valleys may come close.", "In HSE06, by the DFT code, at the same positions and without spin–orbit coupling, the layer's gap is 1.43 eV, direct or nearly so. The crystal's gap in HSE06 is 0.48 eV.", "In the DFT code's r²SCAN+rVV10, the layer's gap is 1.16 eV with spin–orbit coupling and 1.21 eV without.", "The shortest contact between the crystal's layers is Sn–Sn, which may be partly a chemical bond, unlike those in the van der Waals crystals of our tests.", "The remaining notes are on the crystal's structure and ground state.", "The crystal lies 20 meV per atom above another structure of this formula, one from the Materials Project in space group Pnma.", "In r²SCAN+rVV10, a gap as narrow as this crystal's is often half the real one, or less."]}, "run_times": {"this_property": ["r²SCAN+rVV10 single point, 6 runs (4 atoms): from 5 s (32 k-points, cell with vacuum) to 14 s (448 k-points) on 4 vCPUs (AMD EPYC), summing to 56 s.", "r²SCAN+rVV10 relaxation in a fixed cell, 3 runs (4 atoms, 64 k-points, cell with vacuum, 4 steps): 16 to 21 s each on 4 vCPUs (AMD EPYC), summing to 58 s.", "r²SCAN+rVV10 single point with band energies, 12 runs (4 atoms, cell with vacuum): from 7 s (36 k-points, bands at 18 k-points) to 12 s (32 k-points, bands at 60 k-points) on 4 vCPUs (AMD EPYC), summing to 1.7 min.", "HSE06 single point with band energies, 4 runs (4 atoms): from 60 s (50 k-points, bands at 3 k-points) to 70 s (189 k-points, bands at 9 k-points) on 16 vCPUs, summing to 4.2 min.", "r²SCAN+rVV10+SOC single point with band energies (4 atoms, 32 k-points, bands at 12 k-points, cell with vacuum): 31 s on 4 vCPUs (AMD EPYC).", "Together these used 84 vCPU-minutes."]}}